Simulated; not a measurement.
{"formula": "Rb3Sb", "space_group": "P6_3/mmc", "property": "Mössbauer parameters", "of": {"nucleus": "121Sb"}, "method": {"name": "r²SCAN+rVV10", "program": "dft", "known_error": "In our tests its isomer shifts missed 16 measured ones by 0.5 mm/s on average, and its quadrupole couplings missed 83 measured ones of various elements, three of them Sb's, by 10% in the median."}, "notes": ["The parameters are for atoms at rest. Velocities are for the γ ray of 37.13 keV. The coupling is eQVzz, for the ground level's tabulated quadrupole moment Q of −543 mb (Stone, IAEA, INDC(NDS)-0833, 2021).", "The isomer shift is against InSb, from the density at the nucleus by a straight line that is fitted to the measured shifts of 16 sites. In our tests that line put InSb itself at +0.47 mm/s, and not at zero. How well it ranks similar crystals hasn't been tested.", "Spin–orbit coupling is left out, which can move the gradients at and beside Sb. In our tests it moved some heavy elements' by next to nothing, and Bi's in Bi₂Se₃ by over half."], "caution": "The crystal's structure or ground state is in some doubt; see the notes after the results.", "values": {"sites": {"Sb": {"isomer_shift_mm_per_s": 0.76, "quadrupole_coupling_mm_per_s": -1.36, "Vzz_1e21_V_per_m2": 3.09, "asymmetry": 0, "Vzz_axis": "along c (towards a neighbouring Rb)"}}}, "structure": {"cell": {"a": 6.306, "c": 11.124}, "sites": [["Rb", "2b", 0, 0, 0.25], ["Rb", "4f", "1/3", "2/3", 0.5837], ["Sb", "2c", "1/3", "2/3", 0.25]], "relaxed_in": "r²SCAN+rVV10", "starting_structure": "a calculated one from the Materials Project"}, "ground_state": {"method": "r²SCAN+rVV10", "program": "dft", "energy_above_hull_meV_per_atom": 0, "magnetic_order": "none"}, "notes_on_the_results": {"notes": ["By Löwdin's projections, Sb's valence shell holds 1.80 s and 4.75 p electrons, of which the p orbital along the axis of Vzz holds 1.56 electrons, and the two across it 1.59 each on average. These counts move charge from anions to cations, so they compare only between sites with like neighbours, and to about 0.03 electron. In our tests an imbalance of under 0.2 electron followed the gradient poorly. In a few test crystals an s electron was worth about −19 mm/s of shift, and a p electron +1.", "The remaining notes are on the crystal's structure and ground state.", "In r²SCAN+rVV10, a gap as narrow as this crystal's is often half the real one, or less."]}, "run_times": {"this_property": ["r²SCAN+rVV10 single point with electric field gradients (8 atoms, 144 k-points): 10 s on 4 vCPUs (AMD EPYC).", "r²SCAN+rVV10 single point (8 atoms, 144 k-points): 12 s on 4 vCPUs (AMD EPYC).", "Together these used 88 vCPU-seconds."]}}